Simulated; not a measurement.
{"formula": "CsRbPuO3", "space_group": "C2/c", "property": "magnetic ground state among collinear orders", "method": {"name": "r²SCAN", "program": "dft", "known_error": "On compounds of Ce, Yb and the actinides in our tests, it told rightly whether a magnet has a net moment or is an antiferromagnet in 29 of 41, and gave moments to 30 of 43 that have no magnetic order."}, "notes": ["The moments are spins alone, and a site's is that within a sphere whose radius is about 0.4 of its atom's shortest bond.", "A label such as O1 counts that element's sites, in the structure's order.", "The values with spin–orbit coupling rest on a further run, with no atom moved and the spins started along c. All the others leave it out. A small change in an actinide's spin doesn't show that the coupling matters little.", "A partly filled 5f shell has several states in r²SCAN, and a calculation can end in one that is up to 0.1 eV per atom above the lowest, with another gap and another ranking of the magnetic orders.", "The moments on plutonium are the spins alone, without the orbital moment, which opposes the spin and is usually as large or larger. The real moments on plutonium, and their order, may be quite different, or they may vanish.", "r²SCAN puts the filled 5f levels of plutonium too high and the empty ones too low, so the real gap may be much wider than r²SCAN's, as it was by 1.5 to 2 eV in our tests of three dioxides."], "caution": "Some of these results are doubtful; see the notes after them.", "structure": {"cell": {"a": 6.954, "b": 13.922, "c": 6.126, "beta": 101.19}, "sites": [["Cs", "4e", 0, 0.0905, 0.25], ["Rb", "4e", 0, 0.7261, 0.25], ["Pu", "4e", 0, 0.4421, 0.25], ["O", "4e", 0, 0.2943, 0.25], ["O", "8f", 0.1788, 0.461, 0.9859]], "relaxed_in": "r²SCAN", "starting_structure": "a calculated one from the Alexandria database"}, "values": {"magnetic_order": "ferromagnetic", "kind_of_order_is_decided_in_this_method": false, "net_moment_μB_per_formula_unit": 4.0, "magnetisation_T": 0.32, "site_moments_μB": {"Pu": 3.33, "O1": -0.06, "O2": -0.06}, "with_spin_orbit": {"sizes_of_spin_moments_μB": {"Pu": 3.17}, "net_spin_moment_μB_per_formula_unit": 3.86}, "without_it_on_the_same_k_points": {"sizes_of_spin_moments_μB": {"Pu": 3.33}, "net_spin_moment_μB_per_formula_unit": 4.0}, "list_of_orders": [{"order": "spins opposed in none of the Pu–Pu pairs at 3.46 Å and half at 6.78 Å", "energy_meV_per_magnetic_atom": -0.3}, {"order": "parallel spins", "energy_meV_per_magnetic_atom": 0}, {"order": "spins opposed in none of the Pu–Pu pairs at 3.46 Å and all at 6.78 Å", "energy_meV_per_magnetic_atom": 0.1}, {"order": "spins opposed in 1/4 of the Pu–Pu pairs at 3.46 Å and 1/4 at 6.78 Å", "energy_meV_per_magnetic_atom": 7.4}, {"order": "spins opposed in all of the Pu–Pu pairs at 3.46 Å and half at 6.78 Å", "energy_meV_per_magnetic_atom": 29}]}, "ground_state": {"method": "r²SCAN", "program": "dft", "energy_above_hull_meV_per_atom": 67}, "notes_on_the_results": {"notes": ["By their coarse meshes of k-points, the list's energies can be several meV off.", "The magnetic order is undecided, since the lowest states are too close to rank with confidence. One of them has opposed spins and no net moment, and the values are for another.", "No state is clearly lower than this one, of those found from ten collinear starts. The list's distances and energies, per Pu, are from rougher runs with fewer k-points, on the structure relaxed from parallel spins. With the full k-points, and relaxed only where that promised a gain, the best other state lies 0.3 meV per Pu lower. That is so slight that parallel spins are shown by convention. The list leaves out further states, from +14.6 up."]}}